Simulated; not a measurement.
{"material": "Pb on N-terminated diamond(110)", "family": "contacts to diamond", "design": {"semiconductor": "diamond", "face": "(110)", "contact": "Pb", "termination": "N"}, "name": "Pb on N-terminated diamond(110)", "semiconductor": "diamond", "semiconductor_face": "(110)", "contact": "Pb", "contact_structure": "fcc", "contact_space_group": "Fm-3m", "spin": "none, so any magnetic order is left out", "terminating_element": "N", "segregated_element": null, "method": "Periodic cells of alternating semiconductor and contact, each with two interfaces and its own orientation of the contact, which takes the strain. The learned potential PET-MAD chose each cell's endings and arrangement. Our DFT code then relaxed all but the semiconductor's middle in r²SCAN (PAW, 480 eV). A barrier joins r²SCAN's Fermi level to the bulk's HSE06 band edges through the electrostatic potential in that middle, with spin–orbit coupling in the valence edge. It and the interface energy are means of the cell's two interfaces. The interface energy is against the bulk semiconductor and the strained contact, whose strain energy is the learned potential's, at the chemical potentials given, which are in the middle of any range that is left free, and against the pure element for any added atoms. That with no reservoir has each cell at the potentials that favour it least, of those that the two crystals allow. A relaxation has settled once its forces are under 0.12 eV/Å and the next step promises under 0.03 eV, or once they are under 0.35 eV/Å and two steps have gained under 0.03 eV.", "check_against_measurements": {"summary": "This method failed its comparison with measurements on such contacts. Against published hole barriers of 38 contacts on bare or terminated diamond, it was 0.62 eV off (root mean square), and 0.31 eV too high on average. The difference between two contacts or terminations was 0.66 eV off, which ties with the 0.67 eV of predicting none. Compounds and interface energies are unchecked. That comparison came before terminated faces were made to keep their order, and a rerun of most of those cases was no better. The calculated gap is 5.30 eV, against a measured 5.47 (as quoted by Baumann and Nemanich, Journal of Applied Physics 83, 2072, 1998). So these values are this method's, and aren't known to be a real contact's.", "properties": {}}, "notes": ["every interface is clean and at 0 K; the search lets the outer 3 to 4 Å of each crystal mix, which for a reactive metal can take up most or all of the contact, as that may be only 11 Å thick", "the search is short and can miss the lowest arrangement, and the barriers have no image lowering or band bending", "the k-mesh is shifted to leave out the zone's centre, so states at a band's very edge aren't sampled; a negative barrier means that the Fermi level lies in the band, and its size is rough", "VASP supplied the band edges' small steps from the k-mesh to the true extrema, and the spin–orbit shift", "each face has one terminating atom for each of its outer atoms, and the search favoured arrangements that keep that layer on it under the contact"], "electron_barrier_eV": 2.07, "hole_barrier_eV": 3.22, "hse06_band_gap_eV": 5.3, "interface_energy_J_per_m2": 6.02, "interface_energy_with_no_reservoir_J_per_m2": 6.02, "values_are": "means over the cells", "cells_without_a_result": 0, "barrier_standard_error_eV": 0.42, "barrier_standard_error_is": "from these cells' scatter", "chemical_potentials_against_the_elements_eV": {"C": 0.0, "Pb": 0.0}, "cells": [{"contact_face": "(110)", "contact_strains_percent": [0.8, 0.8], "area_angstrom2": 35.9, "formula": "C112N16Pb16", "electron_barrier_eV": 1.67, "hole_barrier_eV": 3.63, "interface_energy_J_per_m2": 6.17, "k_mesh": [6, 6, 1], "largest_force_eV_per_angstrom": 0.281, "relaxation_settled": true, "thickest_mixed_layer_angstrom": 0.0, "contact_atoms": 16, "contact_atoms_over_3.6_angstrom_from_the_semiconductors": 16, "structure_from_the_learned_potential": {"lattice_angstrom": [[5.035, 3.561, 0.0], [-5.035, 3.561, 0.0], [0.673, 0.153, 36.11]], "species": ["Pb", "Pb", "Pb", "Pb", "N", "N", "N", "N", "N", "N", "N", "N", "C", "C", "C", "C", "C", "C", "C", "C", "C", "C", "C", "C", "C", "C", "C", "C", "C", "C", "C", "C", "C", "C", "C", "C", "C", "C", "C", "C", "C", "C", "C", "C", "C", "C", "C", "C", "C", "C", "C", "C", "C", "C", "C", "C", "C", "C", "C", "C", "C", "C", "C", "C", "C", "C", "C", "C", "C", "C", "C", "C", "C", "C", "C", "C", "C", "C", "C", "C", "C", "C", "C", "C", "C", "C", "C", "C", "C", "C", "C", "C", "C", "C", "C", "C", "C", "C", "C", "C", "C", "C", "C", "C", "C", "C", "C", "C", "C", "C", "C", "C", "C", "C", "C", "C", "C", "C", "C", "C", "C", "C", "C", "C", "N", "N", "N", "N", "N", "N", "N", "N", "Pb", "Pb", "Pb", "Pb", "Pb", "Pb", "Pb", "Pb", "Pb", "Pb", "Pb", "Pb"], "cartesian_positions_angstrom": [[3.581, 3.843, -12.348], [-1.454, 3.843, -12.348], [1.067, 5.576, -10.809], [1.067, 2.015, -10.809], [-1.262, 4.467, -8.146], [2.514, 3.554, -8.143], [-1.258, 0.914, -8.147], [-2.531, 3.554, -8.14], [-0.002, 3.547, -8.133], [1.252, 4.455, -8.123], [-0.004, 7.107, -8.135], [-3.789, 4.46, -8.126], [-2.521, 2.681, -6.936], [-0.004, 2.677, -6.932], [2.515, 2.681, -6.938], [-1.261, 5.339, -6.941], [-1.264, 1.78, -6.937], [1.256, 5.34, -6.93], [1.255, 1.779, -6.93], [-0.004, 6.238, -6.932], [-2.52, 3.561, -5.666], [2.516, 3.561, -5.667], [-1.261, 0.898, -5.669], [-0.004, 3.559, -5.666], [-0.004, -0.002, -5.665], [1.255, 4.454, -5.666], [-1.262, 4.459, -5.672], [-3.78, 4.455, -5.664], [-2.521, 2.669, -4.406], [-0.0, 2.669, -4.404], [1.257, 5.34, -4.405], [2.517, 2.67, -4.407], [-1.261, 1.782, -4.403], [-0.001, 6.229, -4.402], [-1.261, 5.34, -4.403], [1.259, 1.781, -4.403], [-2.518, 3.561, -3.147], [1.259, 4.451, -3.147], [0.0, 0.0, -3.147], [-1.259, 4.451, -3.147], [0.0, 3.561, -3.147], [-1.259, 0.89, -3.147], [2.518, 3.561, -3.147], [1.259, 0.89, -3.147], [-1.259, 5.341, -1.888], [-2.518, 2.67, -1.888], [1.259, 1.78, -1.888], [0.0, 6.231, -1.888], [1.259, 5.341, -1.888], [0.0, 2.67, -1.888], [-1.259, 1.78, -1.888], [2.518, 2.67, -1.888], [0.0, 0.0, -0.629], [-1.259, 4.451, -0.629], [2.518, 3.561, -0.629], [1.259, 0.89, -0.629], [-2.518, 3.561, -0.629], [1.259, 4.451, -0.629], [0.0, 3.561, -0.629], [-1.259, 0.89, -0.629], [1.259, 1.78, 0.629], [0.0, 6.231, 0.629], [-1.259, 1.78, 0.629], [2.518, 2.67, 0.629], [-1.259, 5.341, 0.629], [-2.518, 2.67, 0.629], [1.259, 5.341, 0.629], [0.0, 2.67, 0.629], [2.518, 3.561, 1.888], [1.259, 0.89, 1.888], [0.0, 3.561, 1.888], [-1.259, 0.89, 1.888], [0.0, 0.0, 1.888], [-1.259, 4.451, 1.888], [-2.518, 3.561, 1.888], [1.259, 4.451, 1.888], [-1.259, 1.78, 3.147], [2.518, 2.67, 3.147], [1.259, 5.341, 3.147], [0.0, 2.67, 3.147], [1.259, 1.78, 3.147], [0.0, 6.231, 3.147], [-1.259, 5.341, 3.147], [-2.518, 2.67, 3.147], [-3.78, 4.456, 4.407], [-0.001, 0.003, 4.402], [-1.26, 4.453, 4.406], [0.0, 3.565, 4.404], [3.778, 4.455, 4.408], [-2.521, 3.567, 4.403], [2.522, 3.563, 4.403], [1.262, 4.451, 4.406], [1.26, 1.787, 5.662], [-1.26, 1.787, 5.662], [0.003, 6.239, 5.662], [0.001, 2.676, 5.663], [1.259, 5.345, 5.659], [-2.519, 2.676, 5.66], [-1.257, 5.348, 5.661], [2.519, 2.678, 5.665], [5.038, 3.568, 6.918], [-0.001, 3.566, 6.918], [1.262, 0.898, 6.919], [2.517, 3.569, 6.921], [-2.515, 3.568, 6.915], [3.778, 4.457, 6.919], [-1.257, 4.459, 6.919], [1.257, 4.457, 6.917], [0.005, 6.245, 8.181], [-0.0, 2.682, 8.181], [1.26, 1.785, 8.186], [2.518, 2.685, 8.186], [-1.26, 1.785, 8.181], [-1.256, 5.351, 8.177], [-2.52, 2.683, 8.181], [1.26, 5.342, 8.184], [3.779, 4.464, 9.451], [5.039, 3.568, 9.448], [2.52, 3.568, 9.455], [0.003, 3.568, 9.448], [1.259, 0.907, 9.459], [1.262, 4.467, 9.46], [-1.258, 4.465, 9.446], [-2.517, 3.568, 9.449], [-1.252, 1.791, 10.644], [1.254, 1.778, 10.665], [0.002, 6.255, 10.648], [-1.254, 5.351, 10.639], [0.001, 2.698, 10.651], [1.256, 5.337, 10.668], [2.52, 2.696, 10.661], [-2.514, 2.697, 10.655], [-0.753, 4.059, 13.327], [-0.753, 0.498, 13.327], [-3.277, 2.254, 14.851], [1.759, 2.254, 14.851], [-0.762, 4.016, 16.752], [-0.762, 0.455, 16.752], [1.753, 2.231, 18.296], [-3.282, 2.231, 18.296], [-0.772, 4.003, 20.318], [-0.772, 0.442, 20.318], [1.748, 2.208, 21.87], [-3.288, 2.208, 21.87]]}, "structure_relaxed_in_r2scan": {"lattice_angstrom": [[5.035, 3.561, 0.0], [-5.035, 3.561, 0.0], [0.676, 0.155, 36.042]], "species": ["Pb", "Pb", "Pb", "Pb", "N", "N", "N", "N", "N", "N", "N", "N", "C", "C", "C", "C", "C", "C", "C", "C", "C", "C", "C", "C", "C", "C", "C", "C", "C", "C", "C", "C", "C", "C", "C", "C", "C", "C", "C", "C", "C", "C", "C", "C", "C", "C", "C", "C", "C", "C", "C", "C", "C", "C", "C", "C", "C", "C", "C", "C", "C", "C", "C", "C", "C", "C", "C", "C", "C", "C", "C", "C", "C", "C", "C", "C", "C", "C", "C", "C", "C", "C", "C", "C", "C", "C", "C", "C", "C", "C", "C", "C", "C", "C", "C", "C", "C", "C", "C", "C", "C", "C", "C", "C", "C", "C", "C", "C", "C", "C", "C", "C", "C", "C", "C", "C", "C", "C", "C", "C", "C", "C", "C", "C", "N", "N", "N", "N", "N", "N", "N", "N", "Pb", "Pb", "Pb", "Pb", "Pb", "Pb", "Pb", "Pb", "Pb", "Pb", "Pb", "Pb"], "cartesian_positions_angstrom": [[3.568, 3.938, -12.603], [-1.467, 3.937, -12.602], [1.053, 5.761, -11.111], [1.053, 2.2, -11.11], [-1.255, 4.45, -8.151], [2.522, 3.555, -8.149], [-1.262, 0.892, -8.155], [-2.512, 3.559, -8.147], [-0.0, 3.556, -8.146], [1.261, 4.444, -8.139], [-0.009, 7.118, -8.145], [-3.778, 4.44, -8.137], [-2.518, 2.679, -6.946], [0.001, 2.678, -6.945], [2.517, 2.678, -6.946], [-1.259, 5.332, -6.95], [-1.259, 1.77, -6.951], [1.26, 5.33, -6.943], [1.259, 1.77, -6.944], [0.001, 6.237, -6.946], [-2.516, 3.558, -5.666], [2.519, 3.556, -5.666], [-1.26, 0.894, -5.669], [-0.0, 3.557, -5.665], [-0.002, -0.003, -5.667], [1.259, 4.451, -5.664], [-1.258, 4.454, -5.668], [-3.777, 4.45, -5.666], [-2.517, 2.67, -4.406], [0.0, 2.669, -4.404], [1.258, 5.34, -4.405], [2.518, 2.67, -4.405], [-1.259, 1.778, -4.407], [-0.001, 6.232, -4.406], [-1.258, 5.339, -4.407], [1.259, 1.778, -4.406], [-2.518, 3.561, -3.147], [1.259, 4.451, -3.147], [0.0, 0.0, -3.147], [-1.259, 4.451, -3.147], [0.0, 3.561, -3.147], [-1.259, 0.89, -3.147], [2.518, 3.561, -3.147], [1.259, 0.89, -3.147], [-1.259, 5.341, -1.888], [-2.518, 2.67, -1.888], [1.259, 1.78, -1.888], [0.0, 6.231, -1.888], [1.259, 5.341, -1.888], [0.0, 2.67, -1.888], [-1.259, 1.78, -1.888], [2.518, 2.67, -1.888], [0.0, 0.0, -0.629], [-1.259, 4.451, -0.629], [2.518, 3.561, -0.629], [1.259, 0.89, -0.629], [-2.518, 3.561, -0.629], [1.259, 4.451, -0.629], [0.0, 3.561, -0.629], [-1.259, 0.89, -0.629], [1.259, 1.78, 0.629], [0.0, 6.231, 0.629], [-1.259, 1.78, 0.629], [2.518, 2.67, 0.629], [-1.259, 5.341, 0.629], [-2.518, 2.67, 0.629], [1.259, 5.341, 0.629], [0.0, 2.67, 0.629], [2.518, 3.561, 1.888], [1.259, 0.89, 1.888], [0.0, 3.561, 1.888], [-1.259, 0.89, 1.888], [0.0, 0.0, 1.888], [-1.259, 4.451, 1.888], [-2.518, 3.561, 1.888], [1.259, 4.451, 1.888], [-1.259, 1.78, 3.147], [2.518, 2.67, 3.147], [1.259, 5.341, 3.147], [0.0, 2.67, 3.147], [1.259, 1.78, 3.147], [0.0, 6.231, 3.147], [-1.259, 5.341, 3.147], [-2.518, 2.67, 3.147], [-3.777, 4.451, 4.404], [0.0, 0.001, 4.404], [-1.259, 4.451, 4.404], [0.0, 3.562, 4.405], [3.777, 4.45, 4.404], [-2.518, 3.562, 4.404], [2.518, 3.561, 4.404], [1.26, 4.451, 4.405], [1.26, 1.78, 5.663], [-1.259, 1.78, 5.663], [0.0, 6.233, 5.662], [0.0, 2.671, 5.663], [1.259, 5.342, 5.663], [-2.518, 2.672, 5.662], [-1.259, 5.341, 5.663], [2.518, 2.672, 5.663], [5.035, 3.562, 6.92], [0.0, 3.561, 6.922], [1.259, 0.891, 6.922], [2.518, 3.561, 6.922], [-2.518, 3.56, 6.921], [3.776, 4.452, 6.921], [-1.259, 4.452, 6.922], [1.259, 4.452, 6.921], [0.001, 6.236, 8.181], [-0.001, 2.674, 8.182], [1.259, 1.779, 8.181], [2.518, 2.674, 8.182], [-1.261, 1.778, 8.181], [-1.258, 5.339, 8.182], [-2.518, 2.676, 8.182], [1.259, 5.339, 8.182], [3.776, 4.461, 9.462], [5.036, 3.554, 9.461], [2.517, 3.554, 9.463], [0.001, 3.554, 9.462], [1.259, 0.902, 9.463], [1.258, 4.463, 9.465], [-1.26, 4.459, 9.461], [-2.519, 3.553, 9.464], [-1.263, 1.784, 10.659], [1.262, 1.784, 10.663], [-0.001, 6.234, 10.66], [-1.259, 5.34, 10.661], [0.002, 2.668, 10.657], [1.254, 5.344, 10.666], [2.523, 2.673, 10.664], [-2.52, 2.672, 10.664], [-0.748, 3.989, 13.584], [-0.749, 0.428, 13.584], [-3.263, 2.207, 15.082], [1.772, 2.206, 15.082], [-0.757, 4.016, 16.775], [-0.757, 0.456, 16.776], [1.756, 2.223, 18.388], [-3.28, 2.223, 18.388], [-0.773, 4.019, 20.133], [-0.773, 0.458, 20.133], [1.74, 2.219, 21.742], [-3.296, 2.219, 21.741]]}}, {"contact_face": "(110)", "contact_strains_percent": [0.8, 0.8], "area_angstrom2": 53.8, "formula": "C168N24Pb24", "electron_barrier_eV": 2.91, "hole_barrier_eV": 2.39, "interface_energy_J_per_m2": 5.74, "k_mesh": [4, 4, 1], "largest_force_eV_per_angstrom": 0.332, "relaxation_settled": true, "thickest_mixed_layer_angstrom": 0.0, "contact_atoms": 24, "contact_atoms_over_3.6_angstrom_from_the_semiconductors": 20, "structure_from_the_learned_potential": {"lattice_angstrom": [[5.035, 3.561, 0.0], [-5.035, 7.121, 0.0], [-1.416, -3.503, 35.795]], "species": ["Pb", "Pb", "Pb", "Pb", "Pb", "Pb", "N", "N", "N", "N", "N", "N", "N", "N", "N", "N", "N", "N", "C", "C", "C", "C", "C", "C", "C", "C", "C", "C", "C", "C", "C", "C", "C", "C", "C", "C", "C", "C", "C", "C", "C", "C", "C", "C", "C", "C", "C", "C", "C", "C", "C", "C", "C", "C", "C", "C", "C", "C", "C", "C", "C", "C", "C", "C", "C", "C", "C", "C", "C", "C", "C", "C", "C", "C", "C", "C", "C", "C", "C", "C", "C", "C", "C", "C", "C", "C", "C", "C", "C", "C", "C", "C", "C", "C", "C", "C", "C", "C", "C", "C", "C", "C", "C", "C", "C", "C", "C", "C", "C", "C", "C", "C", "C", "C", "C", "C", "C", "C", "C", "C", "C", "C", "C", "C", "C", "C", "C", "C", "C", "C", "C", "C", "C", "C", "C", "C", "C", "C", "C", "C", "C", "C", "C", "C", "C", "C", "C", "C", "C", "C", "C", "C", "C", "C", "C", "C", "C", "C", "C", "C", "C", "C", "C", "C", "C", "C", "C", "C", "C", "C", "C", "C", "C", "C", "C", "C", "C", "C", "C", "C", "C", "C", "C", "C", "C", "C", "N", "N", "N", "N", "N", "N", "N", "N", "N", "N", "N", "N", "Pb", "Pb", "Pb", "Pb", "Pb", "Pb", "Pb", "Pb", "Pb", "Pb", "Pb", "Pb", "Pb", "Pb", "Pb", "Pb", "Pb", "Pb"], "cartesian_positions_angstrom": [[-1.972, 7.635, -14.739], [-0.366, 1.666, -14.677], [1.451, 6.444, -14.686], [0.556, 9.387, -13.079], [-1.151, 4.814, -13.012], [2.209, 3.323, -12.972], [0.266, 3.489, -10.703], [0.995, 4.522, -10.706], [2.869, 3.504, -10.695], [-1.599, 4.507, -10.701], [3.92, 4.397, -10.647], [2.38, 7.18, -10.65], [-3.692, 8.019, -10.623], [-4.894, 7.135, -10.612], [-0.074, 7.119, -10.619], [-2.504, 7.128, -10.605], [-1.265, 8.006, -10.608], [1.123, 8.007, -10.615], [-1.22, 1.795, -9.499], [2.476, 6.217, -9.507], [1.209, 5.325, -9.47], [0.055, 2.683, -9.466], [2.611, 2.687, -9.469], [-1.348, 5.327, -9.471], [1.322, 1.795, -9.449], [-0.056, 6.216, -9.45], [0.031, 9.799, -9.416], [1.227, 8.898, -9.414], [-2.541, 6.246, -9.406], [-1.231, 8.888, -9.411], [-1.277, 4.433, -8.206], [1.257, 4.457, -8.205], [2.541, 3.578, -8.205], [0.01, 3.558, -8.205], [3.793, 4.482, -8.192], [2.505, 7.089, -8.2], [1.25, 7.996, -8.17], [1.281, 0.915, -8.168], [0.013, 0.016, -8.174], [-0.019, 7.094, -8.17], [-1.251, 8.012, -8.157], [-2.522, 7.124, -8.154], [1.264, 5.335, -6.927], [-1.266, 5.327, -6.925], [2.517, 6.23, -6.924], [-1.251, 1.793, -6.925], [0.006, 2.68, -6.928], [-0.004, 6.214, -6.916], [2.528, 2.685, -6.925], [1.269, 1.797, -6.917], [1.254, 8.898, -6.91], [0.002, 9.802, -6.912], [-1.256, 8.909, -6.909], [-2.518, 6.228, -6.906], [1.264, 4.45, -5.666], [0.004, 3.564, -5.666], [-2.52, 3.561, -5.659], [-1.26, 4.443, -5.664], [1.256, 8.007, -5.656], [2.526, 3.568, -5.665], [3.782, 4.454, -5.668], [-0.002, 7.114, -5.655], [1.262, 0.895, -5.661], [0.004, 0.005, -5.656], [-2.517, 7.124, -5.651], [-1.256, 8.014, -5.655], [-0.001, 2.67, -4.405], [1.258, 5.34, -4.404], [0.005, 9.794, -4.4], [2.516, 6.229, -4.404], [-0.001, 6.227, -4.399], [-3.774, 5.341, -4.401], [-1.26, 1.781, -4.408], [2.52, 2.672, -4.406], [-2.516, 6.232, -4.4], [-1.26, 5.34, -4.405], [1.261, 1.783, -4.404], [-1.255, 8.905, -4.398], [-2.518, 7.121, -3.147], [1.259, 8.011, -3.147], [2.518, 3.561, -3.147], [-3.777, 8.011, -3.147], [0.0, 3.561, -3.147], [3.777, 4.451, -3.147], [0.0, 7.121, -3.147], [-1.259, 4.451, -3.147], [0.0, 0.0, -3.147], [-1.259, 8.011, -3.147], [-2.518, 3.561, -3.147], [1.259, 4.451, -3.147], [-1.259, 8.902, -1.888], [-2.518, 6.231, -1.888], [3.777, 5.341, -1.888], [2.518, 2.67, -1.888], [1.259, 5.341, -1.888], [0.0, 2.67, -1.888], [-3.777, 5.341, -1.888], [0.0, 6.231, -1.888], [1.259, 1.78, -1.888], [0.0, 9.792, -1.888], [-1.259, 5.341, -1.888], [2.518, 6.231, -1.888], [0.0, 0.0, -0.629], [-1.259, 8.011, -0.629], [0.0, 3.561, -0.629], [3.777, 4.451, -0.629], [-2.518, 3.561, -0.629], [1.259, 4.451, -0.629], [-2.518, 7.121, -0.629], [1.259, 8.011, -0.629], [2.518, 3.561, -0.629], [1.259, 0.89, -0.629], [0.0, 7.121, -0.629], [-1.259, 4.451, -0.629], [1.259, 1.78, 0.629], [0.0, 9.792, 0.629], [1.259, 5.341, 0.629], [0.0, 2.67, 0.629], [-1.259, 5.341, 0.629], [2.518, 6.231, 0.629], [-1.259, 8.902, 0.629], [-2.518, 6.231, 0.629], [-1.259, 1.78, 0.629], [2.518, 2.67, 0.629], [-3.777, 5.341, 0.629], [0.0, 6.231, 0.629], [2.518, 3.561, 1.888], [1.259, 0.89, 1.888], [-2.518, 3.561, 1.888], [1.259, 4.451, 1.888], [0.0, 7.121, 1.888], [-1.259, 4.451, 1.888], [0.0, 0.0, 1.888], [-1.259, 8.011, 1.888], [0.0, 3.561, 1.888], [3.777, 4.451, 1.888], [-2.518, 7.121, 1.888], [1.259, 8.011, 1.888], [-1.259, 1.78, 3.147], [2.518, 2.67, 3.147], [-1.259, 5.341, 3.147], [2.518, 6.231, 3.147], [-3.777, 5.341, 3.147], [0.0, 6.231, 3.147], [1.259, 1.78, 3.147], [0.0, 9.792, 3.147], [1.259, 5.341, 3.147], [0.0, 2.67, 3.147], [-1.259, 8.902, 3.147], [-2.518, 6.231, 3.147], [0.002, 7.123, 4.393], [1.26, 8.014, 4.397], [-1.264, 4.444, 4.392], [-2.516, 7.132, 4.404], [-2.521, 3.553, 4.399], [1.246, 4.437, 4.401], [3.767, 4.446, 4.406], [-1.252, 8.02, 4.407], [2.51, 3.555, 4.411], [-0.012, 3.548, 4.406], [1.256, 0.897, 4.409], [-0.002, 0.009, 4.407], [0.001, 6.228, 5.64], [-1.268, 5.34, 5.641], [-3.764, 5.356, 5.654], [-2.499, 6.255, 5.656], [1.234, 5.318, 5.652], [2.5, 6.213, 5.654], [3.757, 5.312, 5.679], [2.514, 2.67, 5.687], [0.013, 9.818, 5.675], [-0.023, 2.651, 5.685], [-1.238, 8.914, 5.691], [1.263, 1.774, 5.689], [0.021, 7.105, 6.893], [1.286, 8.014, 6.9], [-1.289, 4.46, 6.893], [2.483, 7.11, 6.898], [-2.459, 7.137, 6.934], [1.195, 4.44, 6.932], [-0.092, 3.546, 6.95], [2.464, 3.548, 6.951], [-3.724, 8.031, 6.96], [-1.171, 8.023, 6.955], [-4.994, 7.134, 6.984], [3.737, 4.438, 6.986], [-1.257, 5.347, 8.087], [-3.65, 5.354, 8.096], [-2.447, 6.236, 8.104], [-0.016, 6.222, 8.091], [1.178, 5.34, 8.105], [2.378, 6.221, 8.101], [0.128, 9.737, 8.134], [3.635, 5.402, 8.132], [-0.339, 2.722, 8.179], [-0.924, 8.847, 8.178], [1.53, 1.712, 8.194], [2.247, 2.75, 8.19], [-1.633, 8.703, 10.455], [0.035, 3.059, 10.512], [1.747, 7.631, 10.583], [-4.214, 7.025, 12.159], [2.632, 4.681, 12.166], [-0.793, 5.875, 12.23], [-1.646, 8.842, 14.085], [1.738, 7.65, 14.07], [0.066, 2.884, 14.103], [-4.17, 7.034, 15.681], [-0.803, 5.871, 15.668], [2.555, 4.697, 15.684], [-1.683, 8.828, 17.596], [1.685, 7.665, 17.616], [0.007, 2.93, 17.593], [-4.212, 7.077, 19.198], [-0.833, 5.884, 19.219], [2.531, 4.678, 19.184]]}, "structure_relaxed_in_r2scan": {"lattice_angstrom": [[5.035, 3.561, 0.0], [-5.035, 7.121, 0.0], [-1.358, -3.504, 35.673]], "species": ["Pb", "Pb", "Pb", "Pb", "Pb", "Pb", "N", "N", "N", "N", "N", "N", "N", "N", "N", "N", "N", "N", "C", "C", "C", "C", "C", "C", "C", "C", "C", "C", "C", "C", "C", "C", "C", "C", "C", "C", "C", "C", "C", "C", "C", "C", "C", "C", "C", "C", "C", "C", "C", "C", "C", "C", "C", "C", "C", "C", "C", "C", "C", "C", "C", "C", "C", "C", "C", "C", "C", "C", "C", "C", "C", "C", "C", "C", "C", "C", "C", "C", "C", "C", "C", "C", "C", "C", "C", "C", "C", "C", "C", "C", "C", "C", "C", "C", "C", "C", "C", "C", "C", "C", "C", "C", "C", "C", "C", "C", "C", "C", "C", "C", "C", "C", "C", "C", "C", "C", "C", "C", "C", "C", "C", "C", "C", "C", "C", "C", "C", "C", "C", "C", "C", "C", "C", "C", "C", "C", "C", "C", "C", "C", "C", "C", "C", "C", "C", "C", "C", "C", "C", "C", "C", "C", "C", "C", "C", "C", "C", "C", "C", "C", "C", "C", "C", "C", "C", "C", "C", "C", "C", "C", "C", "C", "C", "C", "C", "C", "C", "C", "C", "C", "C", "C", "C", "C", "C", "C", "N", "N", "N", "N", "N", "N", "N", "N", "N", "N", "N", "N", "Pb", "Pb", "Pb", "Pb", "Pb", "Pb", "Pb", "Pb", "Pb", "Pb", "Pb", "Pb", "Pb", "Pb", "Pb", "Pb", "Pb", "Pb"], "cartesian_positions_angstrom": [[-1.935, 7.6, -14.761], [-0.318, 1.636, -14.664], [1.491, 6.441, -14.674], [0.598, 9.372, -13.236], [-1.131, 4.794, -13.012], [2.32, 3.277, -13.004], [0.28, 3.48, -10.714], [0.971, 4.52, -10.712], [2.888, 3.49, -10.711], [-1.633, 4.52, -10.709], [3.922, 4.397, -10.664], [2.367, 7.174, -10.666], [-3.684, 8.008, -10.614], [-4.873, 7.134, -10.616], [-0.082, 7.123, -10.614], [-2.493, 7.13, -10.605], [-1.273, 7.998, -10.603], [1.099, 8.007, -10.616], [-1.219, 1.789, -9.511], [2.478, 6.222, -9.514], [1.197, 5.328, -9.482], [0.061, 2.683, -9.475], [2.618, 2.69, -9.479], [-1.357, 5.324, -9.479], [1.325, 1.791, -9.448], [-0.064, 6.222, -9.446], [0.035, 9.805, -9.415], [1.225, 8.891, -9.412], [-2.544, 6.252, -9.405], [-1.23, 8.883, -9.408], [-1.281, 4.431, -8.21], [1.256, 4.455, -8.208], [2.538, 3.582, -8.209], [0.004, 3.561, -8.204], [3.794, 4.478, -8.196], [2.501, 7.094, -8.199], [1.245, 7.996, -8.169], [1.282, 0.913, -8.164], [0.015, 0.017, -8.171], [-0.021, 7.099, -8.163], [-1.249, 8.007, -8.152], [-2.522, 7.127, -8.149], [1.259, 5.336, -6.932], [-1.267, 5.327, -6.929], [2.516, 6.225, -6.93], [-1.254, 1.789, -6.93], [0.003, 2.678, -6.931], [-0.006, 6.215, -6.918], [2.525, 2.683, -6.931], [1.265, 1.795, -6.92], [1.256, 8.896, -6.91], [0.004, 9.8, -6.913], [-1.256, 8.908, -6.911], [-2.52, 6.226, -6.908], [1.26, 4.451, -5.671], [0.001, 3.561, -5.669], [-2.521, 3.557, -5.666], [-1.261, 4.445, -5.667], [1.255, 8.008, -5.658], [2.52, 3.566, -5.67], [3.779, 4.454, -5.669], [-0.003, 7.114, -5.66], [1.263, 0.896, -5.662], [0.003, 0.004, -5.659], [-2.516, 7.122, -5.655], [-1.256, 8.014, -5.657], [0.001, 2.67, -4.407], [1.259, 5.339, -4.408], [-0.0, 9.792, -4.403], [2.517, 6.229, -4.407], [0.001, 6.228, -4.404], [-3.777, 5.342, -4.402], [-1.259, 1.781, -4.408], [2.519, 2.672, -4.408], [-2.517, 6.23, -4.402], [-1.26, 5.34, -4.406], [1.26, 1.782, -4.405], [-1.259, 8.902, -4.402], [-2.518, 7.121, -3.147], [1.259, 8.011, -3.147], [2.518, 3.561, -3.147], [-3.777, 8.011, -3.147], [0.0, 3.561, -3.147], [3.777, 4.451, -3.147], [0.0, 7.121, -3.147], [-1.259, 4.451, -3.147], [0.0, 0.0, -3.147], [-1.259, 8.011, -3.147], [-2.518, 3.561, -3.147], [1.259, 4.451, -3.147], [-1.259, 8.902, -1.888], [-2.518, 6.231, -1.888], [3.777, 5.341, -1.888], [2.518, 2.67, -1.888], [1.259, 5.341, -1.888], [0.0, 2.67, -1.888], [-3.777, 5.341, -1.888], [0.0, 6.231, -1.888], [1.259, 1.78, -1.888], [0.0, 9.792, -1.888], [-1.259, 5.341, -1.888], [2.518, 6.231, -1.888], [0.0, 0.0, -0.629], [-1.259, 8.011, -0.629], [0.0, 3.561, -0.629], [3.777, 4.451, -0.629], [-2.518, 3.561, -0.629], [1.259, 4.451, -0.629], [-2.518, 7.121, -0.629], [1.259, 8.011, -0.629], [2.518, 3.561, -0.629], [1.259, 0.89, -0.629], [0.0, 7.121, -0.629], [-1.259, 4.451, -0.629], [1.259, 1.78, 0.629], [0.0, 9.792, 0.629], [1.259, 5.341, 0.629], [0.0, 2.67, 0.629], [-1.259, 5.341, 0.629], [2.518, 6.231, 0.629], [-1.259, 8.902, 0.629], [-2.518, 6.231, 0.629], [-1.259, 1.78, 0.629], [2.518, 2.67, 0.629], [-3.777, 5.341, 0.629], [0.0, 6.231, 0.629], [2.518, 3.561, 1.888], [1.259, 0.89, 1.888], [-2.518, 3.561, 1.888], [1.259, 4.451, 1.888], [0.0, 7.121, 1.888], [-1.259, 4.451, 1.888], [0.0, 0.0, 1.888], [-1.259, 8.011, 1.888], [0.0, 3.561, 1.888], [3.777, 4.451, 1.888], [-2.518, 7.121, 1.888], [1.259, 8.011, 1.888], [-1.259, 1.78, 3.147], [2.518, 2.67, 3.147], [-1.259, 5.341, 3.147], [2.518, 6.231, 3.147], [-3.777, 5.341, 3.147], [0.0, 6.231, 3.147], [1.259, 1.78, 3.147], [0.0, 9.792, 3.147], [1.259, 5.341, 3.147], [0.0, 2.67, 3.147], [-1.259, 8.902, 3.147], [-2.518, 6.231, 3.147], [0.002, 7.124, 4.4], [1.26, 8.017, 4.4], [-1.263, 4.445, 4.397], [-2.516, 7.134, 4.403], [-2.522, 3.553, 4.4], [1.252, 4.436, 4.402], [3.772, 4.446, 4.413], [-1.253, 8.021, 4.412], [2.516, 3.553, 4.412], [-0.009, 3.547, 4.414], [1.258, 0.897, 4.411], [-0.0, 0.006, 4.412], [0.004, 6.224, 5.64], [-1.269, 5.345, 5.637], [-3.763, 5.361, 5.654], [-2.496, 6.258, 5.653], [1.235, 5.319, 5.647], [2.502, 6.216, 5.659], [3.758, 5.314, 5.682], [2.514, 2.672, 5.69], [0.012, 9.818, 5.683], [-0.023, 2.65, 5.694], [-1.24, 8.917, 5.692], [1.261, 1.779, 5.688], [0.025, 7.105, 6.892], [1.29, 8.03, 6.899], [-1.286, 4.47, 6.893], [2.479, 7.113, 6.902], [-2.457, 7.133, 6.938], [1.191, 4.445, 6.932], [-0.099, 3.54, 6.966], [2.451, 3.551, 6.96], [-3.716, 8.032, 6.965], [-1.164, 8.033, 6.97], [-4.994, 7.13, 6.999], [3.736, 4.441, 6.998], [-1.238, 5.35, 8.094], [-3.617, 5.357, 8.102], [-2.428, 6.228, 8.104], [-0.017, 6.216, 8.084], [1.179, 5.346, 8.102], [2.363, 6.226, 8.105], [0.133, 9.733, 8.151], [3.627, 5.389, 8.153], [-0.37, 2.734, 8.199], [-0.899, 8.828, 8.207], [1.54, 1.71, 8.202], [2.231, 2.751, 8.198], [-1.511, 8.655, 10.483], [0.069, 3.048, 10.507], [1.797, 7.618, 10.72], [-4.173, 7.019, 12.169], [2.664, 4.702, 12.198], [-0.758, 5.85, 12.265], [-1.585, 8.965, 14.085], [1.732, 7.649, 13.968], [0.048, 2.807, 14.09], [-4.008, 7.139, 15.747], [-0.785, 5.875, 15.764], [2.466, 4.618, 15.738], [-1.496, 8.922, 17.449], [1.735, 7.656, 17.419], [-0.062, 2.838, 17.438], [-4.113, 7.18, 19.091], [-0.786, 5.876, 19.195], [2.548, 4.58, 19.079]]}}, {"contact_face": "(100)", "contact_strains_percent": [0.8, -5.0], "area_angstrom2": 35.9, "formula": "C104N16Pb18", "electron_barrier_eV": 1.64, "hole_barrier_eV": 3.65, "interface_energy_J_per_m2": 6.13, "k_mesh": [6, 4, 1], "largest_force_eV_per_angstrom": 0.264, "relaxation_settled": true, "thickest_mixed_layer_angstrom": 0.0, "contact_atoms": 18, "contact_atoms_over_3.6_angstrom_from_the_semiconductors": 18, "structure_from_the_learned_potential": {"lattice_angstrom": [[-5.035, 0.0, 0.0], [-2.518, -7.121, 0.0], [-0.438, 2.46, 36.499]], "species": ["Pb", "Pb", "Pb", "Pb", "Pb", "Pb", "N", "N", "N", "N", "N", "N", "N", "N", "C", "C", "C", "C", "C", "C", "C", "C", "C", "C", "C", "C", "C", "C", "C", "C", "C", "C", "C", "C", "C", "C", "C", "C", "C", "C", "C", "C", "C", "C", "C", "C", "C", "C", "C", "C", "C", "C", "C", "C", "C", "C", "C", "C", "C", "C", "C", "C", "C", "C", "C", "C", "C", "C", "C", "C", "C", "C", "C", "C", "C", "C", "C", "C", "C", "C", "C", "C", "C", "C", "C", "C", "C", "C", "C", "C", "C", "C", "C", "C", "C", "C", "C", "C", "C", "C", "C", "C", "C", "C", "C", "C", "C", "C", "C", "C", "C", "C", "C", "C", "C", "C", "C", "C", "N", "N", "N", "N", "N", "N", "N", "N", "Pb", "Pb", "Pb", "Pb", "Pb", "Pb", "Pb", "Pb", "Pb", "Pb", "Pb", "Pb"], "cartesian_positions_angstrom": [[-6.254, -6.514, -13.633], [-1.218, -1.762, -13.611], [-3.737, -4.115, -13.615], [-3.741, -6.5, -11.179], [-6.258, -4.14, -11.15], [-3.741, -1.752, -11.048], [-3.77, -6.212, -8.135], [-2.507, -0.017, -8.13], [-6.282, -6.224, -8.13], [-5.027, -0.008, -8.138], [-3.769, -2.663, -8.136], [-2.504, -3.564, -8.135], [-1.247, -2.653, -8.13], [-5.03, -3.568, -8.138], [-3.766, -1.786, -6.93], [-2.505, -0.889, -6.928], [-6.291, -5.342, -6.934], [-3.769, -5.338, -6.936], [-5.024, -0.885, -6.939], [-2.512, -4.442, -6.935], [-1.248, -1.785, -6.925], [-5.027, -4.445, -6.934], [-5.029, -0.006, -5.664], [-6.285, -6.225, -5.664], [-1.247, -2.668, -5.656], [-3.769, -2.67, -5.659], [-2.509, -3.558, -5.662], [-5.027, -3.565, -5.654], [-2.509, -0.005, -5.666], [-3.77, -6.223, -5.669], [-6.292, -5.34, -4.394], [-2.517, -4.448, -4.4], [-5.032, -0.892, -4.398], [-3.775, -5.341, -4.4], [-3.774, -1.78, -4.4], [-5.031, -4.452, -4.397], [-1.254, -1.78, -4.401], [-2.513, -0.891, -4.399], [-5.036, -3.561, -3.147], [-6.294, -6.231, -3.147], [-2.518, -3.561, -3.147], [-3.777, -6.231, -3.147], [-2.518, 0.0, -3.147], [-3.777, -2.67, -3.147], [0.0, 0.0, -3.147], [-1.259, -2.67, -3.147], [-3.777, -1.78, -1.888], [-5.036, -4.451, -1.888], [-1.259, -1.78, -1.888], [-2.518, -4.451, -1.888], [-3.777, -5.341, -1.888], [-2.518, -0.89, -1.888], [-6.294, -5.341, -1.888], [-5.036, -0.89, -1.888], [-2.518, 0.0, -0.629], [-3.777, -2.67, -0.629], [0.0, 0.0, -0.629], [-1.259, -2.67, -0.629], [-2.518, -3.561, -0.629], [-3.777, -6.231, -0.629], [-5.036, -3.561, -0.629], [-6.294, -6.231, -0.629], [-3.777, -5.341, 0.629], [-2.518, -0.89, 0.629], [-6.294, -5.341, 0.629], [-5.036, -0.89, 0.629], [-1.259, -1.78, 0.629], [-2.518, -4.451, 0.629], [-3.777, -1.78, 0.629], [-5.036, -4.451, 0.629], [-2.518, -3.561, 1.888], [-3.777, -6.231, 1.888], [-5.036, -3.561, 1.888], [-6.294, -6.231, 1.888], [0.0, 0.0, 1.888], [-1.259, -2.67, 1.888], [-2.518, 0.0, 1.888], [-3.777, -2.67, 1.888], [-1.259, -1.78, 3.147], [-2.518, -4.451, 3.147], [-3.777, -1.78, 3.147], [-5.036, -4.451, 3.147], [-6.294, -5.341, 3.147], [-5.036, -0.89, 3.147], [-3.777, -5.341, 3.147], [-2.518, -0.89, 3.147], [-2.525, -7.114, 4.397], [-3.771, -2.669, 4.399], [-6.301, -6.232, 4.402], [-5.03, -3.566, 4.406], [-1.253, -2.674, 4.4], [-2.512, -3.566, 4.404], [-5.044, -7.115, 4.393], [-3.787, -6.231, 4.405], [-1.253, -1.772, 5.652], [-3.769, -1.775, 5.66], [-5.029, -0.881, 5.654], [-5.031, -4.453, 5.664], [-2.51, -0.881, 5.651], [-2.518, -4.454, 5.662], [-3.775, -5.34, 5.661], [-6.292, -5.34, 5.657], [-1.252, -2.657, 6.921], [-3.766, -2.662, 6.92], [-5.023, -3.556, 6.922], [-2.505, -7.127, 6.924], [-6.285, -6.241, 6.916], [-2.51, -3.561, 6.923], [-5.023, -7.127, 6.92], [-3.764, -6.235, 6.921], [-2.512, -4.449, 8.192], [-1.252, -1.787, 8.194], [-5.035, -0.889, 8.186], [-2.512, -0.893, 8.185], [-3.771, -1.782, 8.187], [-5.032, -4.444, 8.189], [-6.283, -5.346, 8.18], [-3.773, -5.337, 8.184], [-1.252, -2.659, 9.39], [-2.514, -3.569, 9.391], [-5.023, -0.01, 9.383], [-5.037, -3.578, 9.396], [-2.519, -0.012, 9.381], [-3.779, -2.665, 9.386], [-6.288, -6.216, 9.385], [-3.77, -6.226, 9.375], [-4.118, -1.68, 12.333], [-1.61, -4.07, 12.421], [-4.124, -6.432, 12.46], [-1.614, -1.697, 14.88], [-4.132, -4.048, 14.884], [-6.651, -6.446, 14.902], [-4.152, -6.428, 17.625], [-1.636, -4.056, 17.633], [-4.152, -1.684, 17.637], [-6.679, -6.431, 20.134], [-4.162, -4.058, 20.139], [-1.644, -1.681, 20.141]]}, "structure_relaxed_in_r2scan": {"lattice_angstrom": [[-5.035, 0.0, 0.0], [-2.518, -7.121, 0.0], [-0.454, 2.444, 36.985]], "species": ["Pb", "Pb", "Pb", "Pb", "Pb", "Pb", "N", "N", "N", "N", "N", "N", "N", "N", "C", "C", "C", "C", "C", "C", "C", "C", "C", "C", "C", "C", "C", "C", "C", "C", "C", "C", "C", "C", "C", "C", "C", "C", "C", "C", "C", "C", "C", "C", "C", "C", "C", "C", "C", "C", "C", "C", "C", "C", "C", "C", "C", "C", "C", "C", "C", "C", "C", "C", "C", "C", "C", "C", "C", "C", "C", "C", "C", "C", "C", "C", "C", "C", "C", "C", "C", "C", "C", "C", "C", "C", "C", "C", "C", "C", "C", "C", "C", "C", "C", "C", "C", "C", "C", "C", "C", "C", "C", "C", "C", "C", "C", "C", "C", "C", "C", "C", "C", "C", "C", "C", "C", "C", "N", "N", "N", "N", "N", "N", "N", "N", "Pb", "Pb", "Pb", "Pb", "Pb", "Pb", "Pb", "Pb", "Pb", "Pb", "Pb", "Pb"], "cartesian_positions_angstrom": [[-6.266, -6.485, -14.023], [-1.241, -1.737, -14.018], [-3.753, -4.108, -14.021], [-3.701, -6.501, -11.652], [-6.228, -4.139, -11.634], [-3.717, -1.752, -11.629], [-3.777, -6.229, -8.147], [-2.519, -0.004, -8.152], [-6.295, -6.23, -8.151], [-5.036, -0.004, -8.15], [-3.774, -2.666, -8.151], [-2.52, -3.567, -8.151], [-1.261, -2.67, -8.149], [-5.034, -3.562, -8.148], [-3.778, -1.788, -6.952], [-2.518, -0.88, -6.95], [-6.295, -5.352, -6.95], [-3.777, -5.351, -6.948], [-5.037, -0.879, -6.949], [-2.519, -4.442, -6.95], [-1.258, -1.79, -6.95], [-5.035, -4.441, -6.949], [-5.038, -0.002, -5.667], [-6.295, -6.229, -5.667], [-1.259, -2.67, -5.67], [-3.777, -2.668, -5.67], [-2.518, -3.564, -5.67], [-5.036, -3.562, -5.669], [-2.517, -0.002, -5.666], [-3.777, -6.229, -5.668], [-6.295, -5.339, -4.407], [-2.517, -4.452, -4.407], [-5.036, -0.893, -4.407], [-3.777, -5.339, -4.408], [-3.777, -1.78, -4.406], [-5.037, -4.451, -4.408], [-1.26, -1.782, -4.409], [-2.518, -0.893, -4.407], [-5.036, -3.561, -3.147], [-6.294, -6.231, -3.147], [-2.518, -3.561, -3.147], [-3.777, -6.231, -3.147], [-2.518, 0.0, -3.147], [-3.777, -2.67, -3.147], [0.0, 0.0, -3.147], [-1.259, -2.67, -3.147], [-3.777, -1.78, -1.888], [-5.036, -4.451, -1.888], [-1.259, -1.78, -1.888], [-2.518, -4.451, -1.888], [-3.777, -5.341, -1.888], [-2.518, -0.89, -1.888], [-6.294, -5.341, -1.888], [-5.036, -0.89, -1.888], [-2.518, 0.0, -0.629], [-3.777, -2.67, -0.629], [0.0, 0.0, -0.629], [-1.259, -2.67, -0.629], [-2.518, -3.561, -0.629], [-3.777, -6.231, -0.629], [-5.036, -3.561, -0.629], [-6.294, -6.231, -0.629], [-3.777, -5.341, 0.629], [-2.518, -0.89, 0.629], [-6.294, -5.341, 0.629], [-5.036, -0.89, 0.629], [-1.259, -1.78, 0.629], [-2.518, -4.451, 0.629], [-3.777, -1.78, 0.629], [-5.036, -4.451, 0.629], [-2.518, -3.561, 1.888], [-3.777, -6.231, 1.888], [-5.036, -3.561, 1.888], [-6.294, -6.231, 1.888], [0.0, 0.0, 1.888], [-1.259, -2.67, 1.888], [-2.518, 0.0, 1.888], [-3.777, -2.67, 1.888], [-1.259, -1.78, 3.147], [-2.518, -4.451, 3.147], [-3.777, -1.78, 3.147], [-5.036, -4.451, 3.147], [-6.294, -5.341, 3.147], [-5.036, -0.89, 3.147], [-3.777, -5.341, 3.147], [-2.518, -0.89, 3.147], [-2.517, -7.121, 4.406], [-3.779, -2.672, 4.408], [-6.295, -6.231, 4.407], [-5.038, -3.562, 4.407], [-1.262, -2.672, 4.404], [-2.52, -3.562, 4.412], [-5.036, -7.119, 4.407], [-3.776, -6.234, 4.411], [-1.258, -1.781, 5.664], [-3.776, -1.784, 5.665], [-5.032, -0.89, 5.666], [-5.034, -4.454, 5.666], [-2.52, -0.892, 5.665], [-2.518, -4.454, 5.669], [-3.774, -5.342, 5.669], [-6.296, -5.343, 5.668], [-1.255, -2.662, 6.931], [-3.774, -2.664, 6.927], [-5.033, -3.563, 6.926], [-2.516, -7.131, 6.933], [-6.293, -6.232, 6.927], [-2.514, -3.559, 6.924], [-5.034, -7.13, 6.93], [-3.775, -6.234, 6.926], [-2.516, -4.44, 8.205], [-1.259, -1.79, 8.214], [-5.036, -0.885, 8.216], [-2.516, -0.881, 8.214], [-3.776, -1.792, 8.213], [-5.038, -4.442, 8.206], [-6.293, -5.35, 8.207], [-3.779, -5.352, 8.207], [-1.252, -2.664, 9.414], [-2.515, -3.556, 9.402], [-5.033, -0.0, 9.41], [-5.037, -3.57, 9.408], [-2.516, -0.003, 9.413], [-3.779, -2.673, 9.413], [-6.291, -6.227, 9.406], [-3.775, -6.228, 9.411], [-4.172, -1.69, 12.766], [-1.634, -4.078, 12.781], [-4.173, -6.444, 12.801], [-1.607, -1.72, 15.155], [-4.114, -4.088, 15.152], [-6.644, -6.469, 15.157], [-4.181, -6.435, 17.814], [-1.656, -4.064, 17.818], [-4.178, -1.688, 17.807], [-6.664, -6.455, 20.274], [-4.138, -4.08, 20.277], [-1.626, -1.707, 20.282]]}}], "run_times": ["structure search with the learned potential PET-MAD, 3 runs (138 to 216 atoms): 626 to 1,231 s each on 16 vCPUs (AMD EPYC, Intel Xeon).", "r²SCAN relaxation in our DFT code, 3 runs (138 to 216 atoms): 212 to 313 s each on 16 vCPUs (AMD EPYC, Intel Xeon).", "r²SCAN single point in our DFT code, 3 runs (138 to 216 atoms): 283 to 799 s each on 16 vCPUs (AMD EPYC, Intel Xeon)."]}